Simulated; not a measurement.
{"step": "SiH2I2* → SiHI2* + H*", "covered_by": "Co*, 24 in the cell, or 20.5 a nm²", "face": "CoSi(100)", "about": "Part of a network of reactions for the thermal atomic layer deposition of CoSi on itself. The slab was cut from the crystal at rev-vdW-DF2's lattice (a = 4.419 Å), and is 7.5 Å thick, with its lowest 50% of atoms held and Co and Si outermost. In rev-vdW-DF2 it had the lowest surface energy, by only 1 to 3%, of 29 endings of 6 low-index faces that aren't polar, each in its smallest cell, at chemical potentials midway between those of the film's equilibria with its two neighbouring solids. In rev-vdW-DF2's tests of this slab with Cl, CO and an adatom, a finer k-mesh than the energies' moved an energy of adsorption by up to 0.008 eV (0.5%), a wider cell (where the site was the same) by 0.005 eV (0.3%), and more held layers by 0.01 eV (0.7%), where the percentages are of those energies' mean size. The clean slab has no moment in rev-vdW-DF2, but r²SCAN+rVV10 has a magnetic state that is 20 meV an atom lower, which isn't used.", "method": "Plane-wave PAW DFT in our DFT code. rev-vdW-DF2 made the structures and vibrations, from starts that learned potentials proposed, and r²SCAN+rVV10, optB88-vdW and RPBE are single points on those structures. optB88-vdW is close kin to rev-vdW-DF2, so their agreement shows little. RPBE has no dispersion, so it binds large fragments too weakly, to the slab and to each other. A star marks what is adsorbed. Energies are electronic, with no zero-point energy unless they say so. PET-MAD ran with D3 dispersion. The slab is Co48Si48, with its lowest 48 atoms held, in a cell of 1.17 nm² by 27.5 Å, with a dipole correction. Its k-mesh is 2×2 shifted for structures and 3×3 for energies, which are extrapolated from a Gaussian smearing of 0.2 eV. Each energy had a search for lower electronic states. rev-vdW-DF2's also tested for a magnet, and the other methods have spin only where it found one. In a bond or a structure the slab's atoms are marked (s) and the layer's (l), and z is from the slab's highest atom under the layer alone. Atoms count as bonded within 1.22 times the sum of their covalent radii plus 0.1 Å, and hollows of different stacking aren't told apart. Wavenumbers are with the slab held still, so by the reduced mass the stretch of a bond to one of its atoms is too low, by up to about half where that atom is much the lighter. The layer is held still too, so the stretch of a heavy atom's bond to one of its light atoms can be several times too low. The layer serves as the surface. Its atoms stay near their places in the lowest arrangement found in which all touch the slab, and none of the slab's moves by over about 1.8 Å. Each energy is taken against that layer alone. Whatever the equation names is added to the whole layer. Whether such a layer would form, or last at a process's temperature, isn't tested here. Each reactant and product is at its lowest found, in a cell of its own with the whole layer. But SiH2I2* was sought by landing the free molecule, so a lower form may lie behind a barrier. A path may pass through such a form, and the values still count from the given one.", "the_layer_alone_in_rev-vdW-DF2": {"copies_by_their_bonds": {"Co to 1 Co and 1 Si": 12, "Co to 2 Co and 3 Si": 6, "Co to 3 Co and 2 Si": 6}, "contacts_of_bonding_length_between_copies": {"Co–Co": 72}}, "search": "The learned potential PET-MAD began 18 scans and 40 guesses with the bonds half made, and refined the lowest. DFT tried 4 of its lowest paths, and a lower one may exist. Moves between sites are taken to be faster than the step.", "known_errors": ["Against 15 barriers of small molecules on Ru, Rh, Ir and NiAl, derived from measurements (three are those of functionals that match molecular beams, one of them RPBE), the mean absolute error was 0.41 eV (46% of the mean size) in rev-vdW-DF2, 0.50 (55%) in r²SCAN+rVV10, 0.35 (39%) in optB88-vdW and 0.16 (18%) in RPBE. On average rev-vdW-DF2 put the 7 from the gas 0.56 eV (77%) too low, the 5 splittings on the surface 0.29 eV (31%) too low and the 3 recombinations 0.28 eV (22%) too high. In rev-vdW-DF2, 29 differences between them of over 0.2 eV (0.87 on average) were 58% off, and 86% had the right sign. So rev-vdW-DF2 missed our pass mark (0.2 eV and 25%, with differences under 50% off and 85% right in sign). RPBE met it. Trends between faces are barely tested. No measured case had a halogen, a precursor or a large ligand, or was on Mo or a silicide.", "That check is of clean faces. Among spectators only two values were checked, water's binding among O on Ru and CO's barrier to burning among O on Rh (with 0.44 of a layer, against the measured 0.5), and the mean absolute error was 0.18 eV (20% of the mean size) in rev-vdW-DF2, 0.33 (37%) in r²SCAN+rVV10, 0.18 (21%) in optB88-vdW and 0.27 (30%) in RPBE. These are too few for a pass.", "A lower arrangement may exist. A fragment that is no step's reactant has seldom had such a start.", "Of 161 random states and tops on covered faces, a search twice as long from another seed found one lower by over 0.1 eV for 29 (18%), by 1.12 eV at most, and only a higher one for 25. It found one for 1 of the 2 that had none.", "In 14 random cases with no spin in the narrower cells, VASP's r²SCAN+rVV10 gave the saddles' heights over their two ends within 0.008 eV of this program's on average (1.0% of their mean size), and 0.04 eV at worst."], "outcome": "The top is a saddle that was converged on DFT's forces, with a negative curvature along its mode. DFT relaxations from its two sides gave the structures before and after it. Those could stop at 0.05 eV/Å, so either may be a shelf and no true minimum. The saddle's mode hardly changes the reacting Si–H distance, so it's mainly another motion, such as a turn, a slide or an approach to the slab.", "top_above_the_reactants_eV": {"covered": {"rev-vdW-DF2": 0.07, "r²SCAN+rVV10": 0.09, "optB88-vdW": 0.1, "RPBE": 0.18, "range": "0.11 eV, 100% of their mean size (0.03 eV without RPBE)"}, "clean": {"rev-vdW-DF2": 0.61, "r²SCAN+rVV10": 0.73, "optB88-vdW": 0.56, "RPBE": 0.61}}, "top_above_the_free_molecule_eV": {"covered": {"rev-vdW-DF2": -1.4, "optB88-vdW": -1.36, "RPBE": 0.08, "signs": "differ, but only by RPBE's"}, "clean": {"rev-vdW-DF2": -1.89, "r²SCAN+rVV10": -2.0, "optB88-vdW": -1.84, "RPBE": -0.61}}, "top_above_the_products_eV": {"covered": {"rev-vdW-DF2": 1.76, "optB88-vdW": 1.65, "RPBE": 1.87}, "clean": {"rev-vdW-DF2": 0.84, "r²SCAN+rVV10": 1.01, "optB88-vdW": 0.65, "RPBE": 0.77}}, "reaction_energy_eV": {"covered": {"rev-vdW-DF2": -1.69, "optB88-vdW": -1.55, "RPBE": -1.69, "signs": "agree"}, "clean": {"rev-vdW-DF2": -0.23, "r²SCAN+rVV10": -0.28, "optB88-vdW": -0.1, "RPBE": -0.15}}, "rise_of_the_top_from_the_clean_face_eV": {"rev-vdW-DF2": 0.5, "optB88-vdW": 0.47, "RPBE": 0.68, "range": "0.21 eV, 38% of their mean size (0.03 eV without RPBE)", "signs": "agree"}, "rates": {"about": "By transition-state theory, at kT/h over the highest in free energy of the top and the two sides, with no tunnelling, diffusion or count of equivalent paths. Where two fragments meet, a constant is per site, and is to be multiplied by both coverages. The adsorbate's atoms vibrate harmonically on a rigid slab, with imaginary modes and those under 50 cm⁻¹ raised to that, which understates the entropy of what is loosely bound. They leave out the layer's own vibrations and the entropy of its arrangements.", "°C": [200, 300, 400], "forward": {"rev-vdW-DF2_zero_point_change_to_the_top_eV": -0.03, "rev-vdW-DF2_prefactor_over_the_top_at_300_°C_per_s": "3.6e+12", "log10_rate_constant_per_s": {"rev-vdW-DF2": [12.1, 12.2, 12.3], "r²SCAN+rVV10": [12.0, 12.1, 12.2], "optB88-vdW": [11.8, 12.0, 12.1], "RPBE": [11.0, 11.3, 11.5], "range": [1.1, 0.9, 0.8], "range_without_RPBE": [0.3, 0.2, 0.2]}}, "backward": {"rev-vdW-DF2_zero_point_change_to_the_top_eV": 0.03, "rev-vdW-DF2_prefactor_over_the_top_at_300_°C_per_s": "1.5e+13", "log10_rate_constant_per_s": {"rev-vdW-DF2": [-5.9, -2.5, -0.2], "r²SCAN+rVV10": [-9.4, -5.4, -2.6], "optB88-vdW": [-4.7, -1.5, 0.7], "RPBE": [-7.1, -3.5, -1.0], "range": [4.7, 3.9, 3.3], "range_without_RPBE": [4.7, 3.9, 3.3]}}, "from_the_gas": {"about": "Of an ideal gas that is trapped at every collision, and then either leaves or takes this step, on 15 sites a nm².", "collisions_per_site_and_s_at_10_Pa": [4800.0, 4400.0, 4000.0], "log10_chance_per_collision": {"rev-vdW-DF2": [0.0, 0.0, 0.0], "r²SCAN+rVV10": [0.0, 0.0, 0.0], "optB88-vdW": [0.0, 0.0, 0.0], "RPBE": [-5.0, -4.7, -4.5], "range": [5.0, 4.7, 4.5], "range_without_RPBE": [0.0, 0.0, 0.0]}}}, "in_rev-vdW-DF2": {"apart": {"SiH2I2*": "I to 2 Co (×2)", "H*": "H to 3 Co", "SiHI2*": "Si to 3 Co; H to 1 Co; I to 1 Co"}, "along_the_path": {"before": {"eV_against_the_top_on_the_structures_mesh": -0.07, "parting_Si2–H4_Å": 1.49, "bonded": "I to 2 Co (×2)"}, "top": {"eV_against_the_top_on_the_structures_mesh": 0.0, "parting_Si2–H4_Å": 1.5, "bonded": "I to 2 Co (×2)"}, "after": {"eV_against_the_top_on_the_structures_mesh": -3.93, "parting_Si2–H4_Å": 3.17, "bonded": "I to 5 Co; Si to 5 Co; H to 2 Co; I to 3 Co"}}, "at_the_top": {"bonds_to_the_slab_Å": {"I1–Co(l)": [2.61, 2.63], "I5–Co(l)": [2.58, 2.61]}, "own_bonds_Å": {"I1–Si2": 2.57, "Si2–H3": 1.51, "Si2–H4": 1.5, "Si2–I5": 2.67}, "bader_charge_e": 0.0, "bader_charges_e": {"I1": -0.28, "Si2": 1.75, "H3": -0.63, "H4": -0.61, "I5": -0.23}, "work_function_eV": {"the_layer_alone": 5.01, "with_it": 4.26}, "moment_of_the_cell_μB": {"the_layer_alone": 41.32, "with_it": 39.44}, "wavenumbers_cm-1": "119i 27 33 45 48 90 97 159 247 270 487 608 800 1988 2075", "structure_Å": "I1 0.00 0.00 4.40; Si2 0.66 2.44 4.88; H3 0.64 2.53 6.38; H4 -0.46 3.25 4.28; I5 3.17 3.23 4.40; Co(l) -1.17 0.55 2.11; Co(l) 1.22 -0.37 2.12; Co(l) 1.93 3.69 2.14; Co(l) 4.33 2.73 2.15"}}, "notes": ["SiH2I2* is bound differently on the clean face (I to 1 Co; Si to 1 Co and 1 Si; H to 1 Co; I to 1 Co and 1 Si), so the two faces' values are of unlike states.", "SiH2I2* is taken as it lands from the gas, with no full bond from its Si to the slab. A form with one may be much lower, and may be the one in which it lands on another face.", "On the clean face, the Si–H distance is already 2.03 Å in the minimum before the saddle, which is past what counts as a bond. ", "Past the top further bonds part, to give SiH* + H* + 2 I*, so the path doesn't end at the equation's products.", "The two faces' tops are bound in unlike ways, so their difference includes a change of path."], "doubts": ["Some of these results are doubtful; see the notes after them."], "notes_on_the_results": {"doubts": ["SiH2I2* has a moment, but r²SCAN+rVV10 would make the whole slab a magnet. So that method ran without spin, and its energy includes rev-vdW-DF2's change with spin, of -4.51 eV.", "In rev-vdW-DF2 2 of 5 starts of SiH2I2* didn't stay as they were. The lowest of those became SiH* + H* + 2 I*, 3.88 eV below the given state, which may be short-lived.", "On PET-MAD 107 of 112 starts of SiH2I2* broke up, so it may split as it lands. Its state is only the lowest that stayed whole.", "In rev-vdW-DF2 1 of 4 starts of SiH2I2* on the clean face didn't stay as they were. The lowest of those became SiHI2* + H*, 0.06 eV below the given state, which may be short-lived.", "On PET-MAD 35 of 112 starts of SiH2I2* on the clean face broke up, so it may split as it lands. Its state is only the lowest that stayed whole.", "H* has a moment, but r²SCAN+rVV10 would make the whole slab a magnet. So that method ran without spin, and its energy includes rev-vdW-DF2's change with spin, of -4.86 eV.", "SiHI2* has a moment, but r²SCAN+rVV10 would make the whole slab a magnet. So that method ran without spin, and its energy includes rev-vdW-DF2's change with spin, of -4.21 eV.", "In rev-vdW-DF2 2 of 3 starts of SiHI2* didn't stay as they were. The lowest of those became SiH* + 2 I*, 2.30 eV below the given state, which may be short-lived.", "The top has a moment, but r²SCAN+rVV10 would make the whole slab a magnet. So that method ran without spin, and its energy includes rev-vdW-DF2's change with spin, of -4.40 eV.", "The layer alone has a moment, but r²SCAN+rVV10 would make the whole slab a magnet. So that method ran without spin, and its energy includes rev-vdW-DF2's change with spin, of -4.89 eV."]}, "run_times": ["a search for a fragment's layers with the learned potential PET-MAD (124 atoms): 4,373 s on 16 vCPUs (AMD EPYC).", "anneals by molecular dynamics, and relaxations with a learned potential, and not DFT (120 atoms): 119 s on one shared H100.", "relaxations with a learned potential, and not DFT (120 atoms): 2 s on one shared H100.", "rev-vdW-DF2 relaxation of a slab in our DFT code, 4 runs (120 atoms): 285 to 376 s each on 16 vCPUs (AMD EPYC).", "rev-vdW-DF2 single point on a slab in our DFT code, with a search for lower electronic states, 3 runs (120 to 125 atoms): 213 to 279 s each on 32 vCPUs (AMD EPYC).", "a search for a fragment's poses with the learned potential PET-MAD (125 atoms): 1,541 s on 16 vCPUs (AMD EPYC).", "a search for a step's saddles with the learned potential PET-MAD (125 atoms): 3,845 s on 16 vCPUs (Intel Xeon).", "rev-vdW-DF2 search for a saddle and its ends in our DFT code, with the learned potential PET-MAD choosing the steps (125 atoms): 11,639 s on 16 vCPUs (AMD EPYC).", "r²SCAN+rVV10 single point on a slab in our DFT code, with a search for lower electronic states, 2 runs (120 to 125 atoms): 216 to 289 s each on 16 vCPUs (AMD EPYC).", "rev-vdW-DF2 single point on a slab in our DFT code, with a search for lower electronic states, 3 runs (120 to 125 atoms): 93 to 682 s each on 16 vCPUs (AMD EPYC, Intel Xeon).", "optB88-vdW single point on a slab in our DFT code, with a search for lower electronic states, 2 runs (120 to 125 atoms): 281 to 375 s each on 32 vCPUs (AMD EPYC).", "RPBE single point on a slab in our DFT code, with a search for lower electronic states, 2 runs (120 to 125 atoms): 314 to 697 s each on 32 vCPUs (AMD EPYC).", "rev-vdW-DF2 force constants of an adsorbate by finite differences in our DFT code (125 atoms): 1,107 s on 16 vCPUs (AMD EPYC)."]}